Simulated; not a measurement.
{"formula": "K2Na4Be2O5", "space_group": "P4_2/mnm", "property": "lattice thermal conductivity", "of": {"temperature_K": 600}, "method": {"name": "the phonons' Boltzmann equation with three-phonon, four-phonon and isotope scattering, and wave-like tunnelling between branches, on forces from r²SCAN", "program": "The DFT code, phono3py 4.13 and FourPhonon 1.3, with our own scripts for the force constants", "known_error": "In our test of r²SCAN near 300 K on 7 crystals with such strongly damped phonons, it was typically a factor of 1.4 from the measured value, and mostly too low."}, "notes": ["The crystal is taken as perfectly ordered, and any mixing of its elements on one kind of site, as in a solid solution, would usually lower the conductivity, and greatly if their masses differ widely.", "The conductivity is a mean over directions, for the perfect lattice as it is at 0 K, whether or not that survives to this temperature.", "The force constants were fitted to the forces in 54 randomly displaced supercells, with Born charges found by perturbation theory with r²SCAN.", "The strongest bonds set the cubic forces' share, which says little of a loosely held atom.", "The carriers' medians are weighted by the heat that each mode carries, and that of the free path needn't be the product of the other two. These medians follow whichever modes still carry the heat, so more scattering can raise them.", "Branches are counted from the lowest at each wavevector.", "The phonons' mesh has 245 wavevectors, and a listed mode's share of the heat is that of all its equivalent wavevectors together. The modes nearest Γ also stand for the longer waves that the mesh misses, so their shares, and those of the lowest frequencies, depend on the mesh. The four-phonon rates are sampled at random, so the lifetime and share of a mode that is scattered mostly that way can be far off.", "Tunnelling between branches is in the conductivity, and is left out of the shares of the heat and of the medians.", "An element's sites are numbered in the order in which the structure lists them.", "Wavevectors q are in the reciprocal axes of the conventional cell.", "The remaining notes are on the crystal's structure and ground state.", "The gap in r²SCAN is typically 20 to 30% too narrow, by our tests."], "caution": "Some of these results are doubtful; see the notes after them.", "structure": {"cell": {"a": 5.923, "c": 9.948}, "sites": [["K", "4f", 0.32, 0.32, 0], ["Na", "4d", 0, 0.5, 0.25], ["Na", "4e", 0, 0, 0.2256], ["Be", "4g", 0.1873, 0.8127, 0], ["O", "2a", 0, 0, 0], ["O", "8j", 0.2257, 0.2257, 0.3619]], "relaxed_in": "r²SCAN", "starting_structure": "a calculated one from the Materials Project"}, "values": {"conductivity_W_per_m_K": 1.8, "conductivity_by_axis_W_per_m_K": {"a": 2.1, "b": 2.1, "c": 1.2}, "isotopically_pure_conductivity_W_per_m_K": 1.8, "conductivity_in_100_nm_grains_W_per_m_K": 1.7, "conductivity_by_axis_within_one_100_nm_grain_W_per_m_K": {"a": 1.9, "b": 1.9, "c": 1.1}, "frequency_below_which_heat_is_carried_in_100_nm_grains_cm-1": {"50%": 65, "90%": 202}, "percent_of_heat_by_the_lowest_three_branches_in_100_nm_grains": 61, "lattice_thermal_diffusivity_mm2_per_s": 0.64, "isochoric_heat_capacity_MJ_per_m3_K": 2.85, "heat_carriers": {"median_free_path_nm": 10, "median_speed_km_per_s": 3.2, "median_lifetime_ps": 2.6, "percent_of_heat_capacity_that_carries_half_the_heat": 0.59}, "frequency_below_which_heat_is_carried_cm-1": {"50%": 54, "90%": 192}, "percent_of_heat_by_frequency_cm-1": {"0 to 50": 46, "50 to 100": 26, "100 to 150": 8, "150 to 200": 10, "200 to 250": 3, "250 to 300": 2, "over 300": 4}, "percent_of_heat_by_branch": {"1": 26, "2": 24, "3": 16, "4": 4, "5": 3, "6": 2, "7 to 78": 26}, "modes_that_carry_the_most_heat": [{"branch": 3, "at": "q = (1/7, 0, 0)", "equivalent_wavevectors": 4, "frequency_cm-1": 49, "speed_km_per_s": 5.9, "lifetime_ps": 7.3, "percent_of_heat": 8.2}, {"branch": 1, "at": "q = (1/7, 0, 1/5)", "equivalent_wavevectors": 8, "frequency_cm-1": 36, "speed_km_per_s": 3.6, "lifetime_ps": 8.5, "percent_of_heat": 5.5}, {"branch": 2, "at": "q = (1/7, 0, 1/5)", "equivalent_wavevectors": 8, "frequency_cm-1": 38, "speed_km_per_s": 4.2, "lifetime_ps": 4.2, "percent_of_heat": 3.6}, {"branch": 2, "at": "q = (1/7, 1/7, 0)", "equivalent_wavevectors": 4, "frequency_cm-1": 33, "speed_km_per_s": 2.8, "lifetime_ps": 18, "percent_of_heat": 3.6}, {"branch": 3, "at": "q = (0, 0, 1/5)", "equivalent_wavevectors": 2, "frequency_cm-1": 41, "speed_km_per_s": 6.0, "lifetime_ps": 7.8, "percent_of_heat": 3.4}, {"branch": 2, "at": "q = (1/7, 1/7, 1/5)", "equivalent_wavevectors": 8, "frequency_cm-1": 43, "speed_km_per_s": 3.8, "lifetime_ps": 4.3, "percent_of_heat": 3.0}, {"branch": 2, "at": "q = (1/7, 0, 0)", "equivalent_wavevectors": 4, "frequency_cm-1": 36, "speed_km_per_s": 4.3, "lifetime_ps": 4.9, "percent_of_heat": 3.0}, {"branch": 1, "at": "q = (1/7, 1/7, 1/5)", "equivalent_wavevectors": 8, "frequency_cm-1": 36, "speed_km_per_s": 2.9, "lifetime_ps": 7.5, "percent_of_heat": 2.9}], "heat_capacity_weighted_anharmonic_linewidth_percent_of_frequency": 7.8, "that_linewidth_without_four_phonon_scattering_percent": 5.2, "cubic_forces_at_classical_thermal_displacements_percent_of_harmonic": 27, "four_phonon_percent_of_heat_carrying_phonons_scattering": 16, "tunnelling_percent_of_conductivity": 34}, "ground_state": {"method": "r²SCAN", "program": "dft", "energy_above_hull_meV_per_atom": 0, "magnetic_order": "none"}, "notes_on_the_results": {"notes": ["The conductivity would be 15% higher without four-phonon scattering, and unchanged in the relaxation-time approximation.", "Our own correction for the longest sound waves, which phono3py's mesh samples poorly, gives 11% of the conductivity.", "The grains' walls are taken to scatter every phonon. The conductivity in grains includes 0.63 W/(m K) of tunnelling, which was calculated again with the walls' scattering added to the modes' widths. The values by axis within one grain include tunnelling.", "Tunnelling isn't calculated again for the mean values without four-phonon scattering and with one isotope of each element, but is held at 0.63 W/(m K).", "By the fitted force constants, the lowest optical mode at Γ is 72 cm⁻¹, with 59% of its kinetic energy on K, 23% on Na (13% on Na2) and 18% on O (18% on O2); and the lowest mode of the waves that double the cell, at Z, is 25 cm⁻¹, moving the atoms mostly perpendicular to c, with 38% of its kinetic energy on Na (19% on Na1 and 19% on Na2), 31% on O (27% on O2) and 27% on K. Under 40 cm⁻¹ the fit can be off by tens of cm⁻¹, and can hide a weak instability. A mode can be low because its atoms are heavy, so these shares needn't show which atom is held most loosely.", "At 600 K its phonons are strongly damped. Heat then also shifts their frequencies, which is left out, and can change the value by a third or more.", "A separate calculation of its harmonic spectrum, by frozen waves, found no imaginary mode at its own wavevectors."]}, "run_times": {"this_property": ["Drawing of randomly displaced supercells: 2 s on 4 vCPUs (AMD EPYC).", "r²SCAN single point, 58 runs: from 6 s (104 atoms, 2 k-points) to 27 s (130 atoms, 6 k-points) on 16 vCPUs (AMD EPYC), summing to 13 min.", "r²SCAN DFPT permittivity and Born charges with their ground state (26 atoms, 36 k-points, further k-points of its own for the field's response): 15 s on 16 vCPUs (AMD EPYC).", "phono3py and FourPhonon, phonon Boltzmann transport with three-phonon scattering and randomly sampled four-phonon processes, after a fit of force constants to given forces (26 atoms, 245 three-phonon q-points): 4.0 min on 16 vCPUs (AMD EPYC).", "Together these used 4.5 vCPU-hours."]}}